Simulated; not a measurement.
{"formula": "Zn2(BO3)(OH)·H2O", "space_group": "P1", "property": "Bader charges", "method": {"name": "r²SCAN+rVV10, with Bader's analysis of the density", "program": "our DFT code", "known_error": "In our tests on over 100 crystals, our DFT code's and VASP's mean charges of an element differed by 0.01 e in the median, and by about 0.3 e at most, in perchlorates, where our DFT code's match a calculation with all the electrons."}, "notes": ["Sites are numbered by element in the order of the structure's list, and are given only where an element's atoms differ by 0.05 e or more.", "A Bader charge is not an oxidation state: in a salt it's usually smaller, and in an alloy it also counts how the atoms share the space.", "Our own script averages the atoms' charges, and gives any maximum of the density on a bond between two like atoms of a non-metal or metalloid to those atoms.", "The remaining notes are on the crystal's structure and ground state.", "The gap in r²SCAN+rVV10 is typically 20 to 30% too narrow, by our tests."], "structure": {"cell": {"a": 4.871, "b": 4.969, "c": 5.8, "alpha": 88.73, "beta": 91.39, "gamma": 119.29}, "sites": [["Zn", "1a", 0, 0, 0], ["Zn", "1a", 0.3373, 0.6764, 0.7588], ["H", "1a", 0.0941, 0.8521, 0.3907], ["H", "1a", 0.267, 0.5096, 0.3656], ["H", "1a", 0.7525, 0.8545, 0.388], ["B", "1a", 0.6658, 0.3424, 0.8916], ["O", "1a", 0.3686, 0.7141, 0.4304], ["O", "1a", 0.3891, 0.3494, 0.9089], ["O", "1a", 0.6633, 0.0664, 0.8871], ["O", "1a", 0.9423, 0.6166, 0.879], ["O", "1a", 0.9806, 0.9649, 0.3415]], "relaxed_in": "r²SCAN+rVV10", "starting_structure": "a calculated one from the Open Quantum Materials Database"}, "values": {"mean_charges_e": {"Zn": 1.36, "H": 0.62, "B": 2.42, "O": -1.4}, "charges_of_unlike_sites_e": {"H1": 0.64, "H2": 0.57, "H3": 0.65, "O1": -1.24, "O2": -1.49, "O3": -1.5, "O4": -1.5, "O5": -1.28}, "mean_basin_volumes_Å3": {"Zn": 11.0, "H": 2.2, "B": 1.7, "O": 17.2}}, "ground_state": {"method": "r²SCAN+rVV10", "program": "our DFT code", "energy_above_hull_meV_per_atom": 37, "magnetic_order": "none"}, "notes_on_the_results": {"notes": ["The basins leave out 5% of the cell, where the density is under 0.001 electrons per bohr³."]}, "run_times": {"this_property": ["Our DFT code, r²SCAN+rVV10 single point with Bader charges (11 atoms, 336 k-points): 21 s on 16 vCPUs (Intel Xeon)."]}}